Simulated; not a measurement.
{"material": "amorphous Ta₀.₉La₀.₁O₁.₄₆N₀.₆₃ on GaN", "family": "amorphous insulators on GaN and silicon carbide", "design": {"channel": "GaN", "host": "Ta", "guest": "La", "share": 0.1, "nitrogen": 0.3}, "what": "one periodic stack of amorphous Ta₀.₉La₀.₁O₁.₄₆N₀.₆₃ and GaN(0001), with two interfaces", "formula": "Ga120La3Ta31H18N144O55", "method": "Quenched from the melt with the learned potential PET-MAD, and partly relaxed in r²SCAN with the channel's inner planes held. The barriers use this stack's line-up, HSE06 edges for the channel, and dielectric-dependent PBE0 edges for the vibrating glass. The channel is two mirrored halves, whose backs are capped with hydrogen and face each other across a gap.", "check_against_measurements": {"summary": "Barriers for holes were compared with 18 photoemission values from three groups, mostly of simple oxides on GaN. A change of insulator within one group's values was 0.63 eV off, against 1.03 eV for predicting no change, but among the metal oxides alone it was hardly better than predicting no change. Barriers for electrons failed the same check (1.6 eV off, no better than no change), and oxynitrides, the interface's own dipole and the other properties are unchecked.", "properties": {"barrier for holes": {"bar": "missed, with an error in a change of 0.63 eV, where 0.5 was allowed and predicting no change gives 1.03", "least_change_taken_as_resolved": "0.65 eV"}}, "failed": {"barrier for electrons": "an error in a change of 1.63 eV, against a bar of 0.50 and 1.60 for predicting no change"}}, "known_limit": "Against 12 measured cases on GaN and SiC, ten of this method's conduction edges were within about 0.8 eV, as often high as low. MgO's was about 3 eV too low, and that of an oxide of Al and Ti 1.5 eV too high. So a change in the barrier for electrons between insulators was no better than predicting none.", "caveats": ["By our own rule, a cell is partly crystallised if its cations' strongest Bragg peak is over half a perfect crystal's. Glassy ones have 0.15 to 0.4 of it, and some lie between.", "The hybrid's gaps of these glasses can miss those of real films by about 2 eV either way. Silica's is 9.9 eV against a measured 8.9 (Afanas'ev and Stesmans, 2000), and MgO's barriers on GaN are 2.3 eV for holes and 0.1 for electrons, against a measured 1.2 and 2.8 (Supardan and colleagues, 2019)."], "against_photoemission": "This very pair wasn't compared. In the check's Ta₂O₅ on GaN, the insulator's conduction edge over the channel's valence edge is 0.78 eV above one group's measured value, and the barrier for holes is 0.44 eV above one group's measured value. Nitrogen moves the valence edge, and this design may miss by another amount.", "quench_ps": 14.1, "partly_crystallised": false, "strongest_bragg_peak_of_the_cations": 0.255, "barriers_ev": {"electrons": 0.855, "holes": -0.035}, "r2scan_gap_at_one_k_point_ev": 1.83, "largest_force_left_ev_angstrom": 0.061, "structure_from_learned_potential": {"lattice_angstrom": [[9.567, 5.524, 0.0], [-9.567, 5.524, 0.0], [0.0, 0.0, 45.765]], "sites_fractional": [["Ga", 0.0053, 0.5027, 0.6146], ["Ga", 0.1664, 0.8323, 0.6132], ["Ga", 0.9996, 0.0012, 0.6134], ["Ga", 0.1684, 0.3383, 0.6112], ["Ga", 0.3373, 0.6699, 0.6126], ["Ga", 0.3313, 0.1686, 0.6127], ["Ga", 0.5042, 0.5041, 0.6128], ["Ga", 0.6678, 0.8323, 0.614], ["Ga", 0.501, 0.0013, 0.6127], ["Ga", 0.6712, 0.3359, 0.6119], ["Ga", 0.8353, 0.6693, 0.6127], ["Ga", 0.8344, 0.1666, 0.6109], ["N", 0.1688, 0.6684, 0.5989], ["N", 0.3324, 0.0018, 0.6001], ["N", 0.1666, 0.1683, 0.5989], ["N", 0.3372, 0.5015, 0.5986], ["N", 0.5057, 0.8377, 0.5991], ["N", 0.5005, 0.3326, 0.5994], ["N", 0.6695, 0.6694, 0.5985], ["N", 0.8327, 0.9979, 0.5987], ["N", 0.6669, 0.168, 0.5986], ["N", 0.8374, 0.5029, 0.5995], ["N", 0.0018, 0.8365, 0.5991], ["N", 0.0007, 0.3351, 0.5985], ["Ga", 0.1667, 0.6666, 0.5565], ["Ga", 0.3329, 1.0, 0.5567], ["Ga", 0.1665, 0.1665, 0.5562], ["Ga", 0.3343, 0.5005, 0.5561], ["Ga", 0.5013, 0.8339, 0.5565], ["Ga", 0.5, 0.3333, 0.5564], ["Ga", 0.6672, 0.6675, 0.5562], ["Ga", 0.833, 0.9989, 0.5563], ["Ga", 0.6664, 0.1666, 0.556], ["Ga", 0.8345, 0.5007, 0.5566], ["Ga", 0.0003, 0.8339, 0.5565], ["Ga", 0.0001, 0.3341, 0.556], ["N", 0.0, 0.5, 0.5423], ["N", 0.1667, 0.8333, 0.5423], ["N", 0.0, 0.0, 0.5423], ["N", 0.1667, 0.3333, 0.5423], ["N", 0.3333, 0.6667, 0.5423], ["N", 0.3333, 0.1667, 0.5423], ["N", 0.5, 0.5, 0.5423], ["N", 0.6667, 0.8333, 0.5423], ["N", 0.5, 0.0, 0.5423], ["N", 0.6667, 0.3333, 0.5423], ["N", 0.8333, 0.6667, 0.5423], ["N", 0.8333, 0.1667, 0.5423], ["Ga", 0.0, 0.5, 0.4996], ["Ga", 0.1667, 0.8333, 0.4996], ["Ga", 0.0, 0.0, 0.4996], ["Ga", 0.1667, 0.3333, 0.4996], ["Ga", 0.3333, 0.6667, 0.4996], ["Ga", 0.3333, 0.1667, 0.4996], ["Ga", 0.5, 0.5, 0.4996], ["Ga", 0.6667, 0.8333, 0.4996], ["Ga", 0.5, 0.0, 0.4996], ["Ga", 0.6667, 0.3333, 0.4996], ["Ga", 0.8333, 0.6667, 0.4996], ["Ga", 0.8333, 0.1667, 0.4996], ["N", 0.1667, 0.6667, 0.4856], ["N", 0.3333, 1.0, 0.4856], ["N", 0.1667, 0.1667, 0.4856], ["N", 0.3333, 0.5, 0.4856], ["N", 0.5, 0.8333, 0.4856], ["N", 0.5, 0.3333, 0.4856], ["N", 0.6667, 0.6667, 0.4856], ["N", 0.8333, 1.0, 0.4856], ["N", 0.6667, 0.1667, 0.4856], ["N", 0.8333, 0.5, 0.4856], ["N", 0.0, 0.8333, 0.4856], ["N", 1.0, 0.3333, 0.4856], ["Ga", 0.1667, 0.6667, 0.4428], ["Ga", 0.3333, 1.0, 0.4428], ["Ga", 0.1667, 0.1667, 0.4428], ["Ga", 0.3333, 0.5, 0.4428], ["Ga", 0.5, 0.8333, 0.4428], ["Ga", 0.5, 0.3333, 0.4428], ["Ga", 0.6667, 0.6667, 0.4428], ["Ga", 0.8333, 1.0, 0.4428], ["Ga", 0.6667, 0.1667, 0.4428], ["Ga", 0.8333, 0.5, 0.4428], ["Ga", 0.0, 0.8333, 0.4428], ["Ga", 1.0, 0.3333, 0.4428], ["N", 0.0, 0.5, 0.4288], ["N", 0.1667, 0.8333, 0.4288], ["N", 0.0, 0.0, 0.4288], ["N", 0.1667, 0.3333, 0.4288], ["N", 0.3333, 0.6667, 0.4288], ["N", 0.3333, 0.1667, 0.4288], ["N", 0.5, 0.5, 0.4288], ["N", 0.6667, 0.8333, 0.4288], ["N", 0.5, 0.0, 0.4288], ["N", 0.6667, 0.3333, 0.4288], ["N", 0.8333, 0.6667, 0.4288], ["N", 0.8333, 0.1667, 0.4288], ["Ga", 0.0, 0.5, 0.3861], ["Ga", 0.1667, 0.8333, 0.3861], ["Ga", 0.0, 0.0, 0.3861], ["Ga", 0.1667, 0.3333, 0.3861], ["Ga", 0.3333, 0.6667, 0.3861], ["Ga", 0.3333, 0.1667, 0.3861], ["Ga", 0.5, 0.5, 0.3861], ["Ga", 0.6667, 0.8333, 0.3861], ["Ga", 0.5, 0.0, 0.3861], ["Ga", 0.6667, 0.3333, 0.3861], ["Ga", 0.8333, 0.6667, 0.3861], ["Ga", 0.8333, 0.1667, 0.3861], ["N", 0.1667, 0.6667, 0.3721], ["N", 0.3333, 1.0, 0.3721], ["N", 0.1667, 0.1667, 0.3721], ["N", 0.3333, 0.5, 0.3721], ["N", 0.5, 0.8333, 0.3721], ["N", 0.5, 0.3333, 0.3721], ["N", 0.6667, 0.6667, 0.3721], ["N", 0.8333, 1.0, 0.3721], ["N", 0.6667, 0.1667, 0.3721], ["N", 0.8333, 0.5, 0.3721], ["N", 0.0, 0.8333, 0.3721], ["N", 1.0, 0.3333, 0.3721], ["H", 0.3333, 1.0, 0.3498], ["H", 0.1667, 0.1667, 0.3498], ["H", 0.3333, 0.5, 0.3498], ["H", 0.5, 0.8333, 0.3498], ["H", 0.6667, 0.6667, 0.3498], ["H", 0.6667, 0.1667, 0.3498], ["H", 0.8333, 0.5, 0.3498], ["H", 0.0, 0.8333, 0.3498], ["H", 1.0, 0.3333, 0.3498], ["Ga", 0.9976, 0.4998, 0.0008], ["Ga", 0.1653, 0.8336, 0.0046], ["Ga", 0.9984, 0.9987, 0.0028], ["Ga", 0.1528, 0.3247, 0.9974], ["Ga", 0.3293, 0.6555, 0.9988], ["Ga", 0.3281, 0.1619, 0.0011], ["Ga", 0.4963, 0.4937, 0.0021], ["Ga", 0.6679, 0.8312, 0.9985], ["Ga", 0.4905, 0.9887, 0.0006], ["Ga", 0.6573, 0.3227, 0.001], ["Ga", 0.8331, 0.6676, 0.9981], ["Ga", 0.824, 0.1618, 0.0017], ["N", 0.1668, 0.6643, 0.0143], ["N", 0.3318, 0.9992, 0.0157], ["N", 0.1641, 0.1672, 0.0141], ["N", 0.3249, 0.4884, 0.0135], ["N", 0.4977, 0.8235, 0.0132], ["N", 0.4944, 0.3271, 0.0155], ["N", 0.6661, 0.6639, 0.0129], ["N", 0.8293, 0.998, 0.0145], ["N", 0.6578, 0.1572, 0.0155], ["N", 0.8267, 0.497, 0.0122], ["N", 0.994, 0.8287, 0.0154], ["N", 0.9919, 0.331, 0.0139], ["Ga", 0.1675, 0.6659, 0.0571], ["Ga", 0.3344, 0.0011, 0.0578], ["Ga", 0.1671, 0.168, 0.0568], ["Ga", 0.3317, 0.4982, 0.0563], ["Ga", 0.5001, 0.8318, 0.0562], ["Ga", 0.4993, 0.3323, 0.0574], ["Ga", 0.6673, 0.667, 0.0563], ["Ga", 0.8321, 0.9995, 0.057], ["Ga", 0.6656, 0.1654, 0.0573], ["Ga", 0.8323, 0.5, 0.0562], ["Ga", 0.9984, 0.8323, 0.0577], ["Ga", 0.9996, 0.333, 0.0567], ["N", 0.0, 0.5, 0.0707], ["N", 0.1667, 0.8333, 0.0707], ["N", 0.0, 0.0, 0.0707], ["N", 0.1667, 0.3333, 0.0707], ["N", 0.3333, 0.6667, 0.0707], ["N", 0.3333, 0.1667, 0.0707], ["N", 0.5, 0.5, 0.0707], ["N", 0.6667, 0.8333, 0.0707], ["N", 0.5, 0.0, 0.0707], ["N", 0.6667, 0.3333, 0.0707], ["N", 0.8333, 0.6667, 0.0707], ["N", 0.8333, 0.1667, 0.0707], ["Ga", 0.0, 0.5, 0.1135], ["Ga", 0.1667, 0.8333, 0.1135], ["Ga", 0.0, 0.0, 0.1135], ["Ga", 0.1667, 0.3333, 0.1135], ["Ga", 0.3333, 0.6667, 0.1135], ["Ga", 0.3333, 0.1667, 0.1135], ["Ga", 0.5, 0.5, 0.1135], ["Ga", 0.6667, 0.8333, 0.1135], ["Ga", 0.5, 0.0, 0.1135], ["Ga", 0.6667, 0.3333, 0.1135], ["Ga", 0.8333, 0.6667, 0.1135], ["Ga", 0.8333, 0.1667, 0.1135], ["N", 0.1667, 0.6667, 0.1275], ["N", 0.3333, 1.0, 0.1275], ["N", 0.1667, 0.1667, 0.1275], ["N", 0.3333, 0.5, 0.1275], ["N", 0.5, 0.8333, 0.1275], ["N", 0.5, 0.3333, 0.1275], ["N", 0.6667, 0.6667, 0.1275], ["N", 0.8333, 1.0, 0.1275], ["N", 0.6667, 0.1667, 0.1275], ["N", 0.8333, 0.5, 0.1275], ["N", 0.0, 0.8333, 0.1275], ["N", 1.0, 0.3333, 0.1275], ["Ga", 0.1667, 0.6667, 0.1703], ["Ga", 0.3333, 1.0, 0.1703], ["Ga", 0.1667, 0.1667, 0.1703], ["Ga", 0.3333, 0.5, 0.1703], ["Ga", 0.5, 0.8333, 0.1703], ["Ga", 0.5, 0.3333, 0.1703], ["Ga", 0.6667, 0.6667, 0.1703], ["Ga", 0.8333, 1.0, 0.1703], ["Ga", 0.6667, 0.1667, 0.1703], ["Ga", 0.8333, 0.5, 0.1703], ["Ga", 0.0, 0.8333, 0.1703], ["Ga", 1.0, 0.3333, 0.1703], ["N", 0.0, 0.5, 0.1842], ["N", 0.1667, 0.8333, 0.1842], ["N", 0.0, 0.0, 0.1842], ["N", 0.1667, 0.3333, 0.1842], ["N", 0.3333, 0.6667, 0.1842], ["N", 0.3333, 0.1667, 0.1842], ["N", 0.5, 0.5, 0.1842], ["N", 0.6667, 0.8333, 0.1842], ["N", 0.5, 0.0, 0.1842], ["N", 0.6667, 0.3333, 0.1842], ["N", 0.8333, 0.6667, 0.1842], ["N", 0.8333, 0.1667, 0.1842], ["Ga", 0.0, 0.5, 0.227], ["Ga", 0.1667, 0.8333, 0.227], ["Ga", 0.0, 0.0, 0.227], ["Ga", 0.1667, 0.3333, 0.227], ["Ga", 0.3333, 0.6667, 0.227], ["Ga", 0.3333, 0.1667, 0.227], ["Ga", 0.5, 0.5, 0.227], ["Ga", 0.6667, 0.8333, 0.227], ["Ga", 0.5, 0.0, 0.227], ["Ga", 0.6667, 0.3333, 0.227], ["Ga", 0.8333, 0.6667, 0.227], ["Ga", 0.8333, 0.1667, 0.227], ["N", 0.1667, 0.6667, 0.241], ["N", 0.3333, 1.0, 0.241], ["N", 0.1667, 0.1667, 0.241], ["N", 0.3333, 0.5, 0.241], ["N", 0.5, 0.8333, 0.241], ["N", 0.5, 0.3333, 0.241], ["N", 0.6667, 0.6667, 0.241], ["N", 0.8333, 1.0, 0.241], ["N", 0.6667, 0.1667, 0.241], ["N", 0.8333, 0.5, 0.241], ["N", 0.0, 0.8333, 0.241], ["N", 1.0, 0.3333, 0.241], ["H", 0.3333, 1.0, 0.2633], ["H", 0.1667, 0.1667, 0.2633], ["H", 0.3333, 0.5, 0.2633], ["H", 0.5, 0.8333, 0.2633], ["H", 0.6667, 0.6667, 0.2633], ["H", 0.6667, 0.1667, 0.2633], ["H", 0.8333, 0.5, 0.2633], ["H", 0.0, 0.8333, 0.2633], ["H", 1.0, 0.3333, 0.2633], ["O", 0.4512, 0.1231, 0.9167], ["N", 0.9941, 0.2374, 0.8349], ["Ta", 0.8721, 0.8891, 0.9352], ["La", 0.2495, 0.6206, 0.6907], ["N", 0.4408, 0.5708, 0.8125], ["N", 0.5047, 0.1836, 0.7022], ["Ta", 0.6166, 0.7493, 0.7901], ["O", 0.7852, 0.2642, 0.9109], ["Ta", 0.7519, 0.3987, 0.8799], ["Ta", 0.5151, 0.3311, 0.6724], ["Ta", 0.693, 0.91, 0.882], ["O", 0.6007, 0.2537, 0.8627], ["Ta", 0.9713, 0.565, 0.7485], ["O", 0.0452, 0.4028, 0.724], ["O", 0.9682, 0.7323, 0.7532], ["N", 0.4668, 0.955, 0.9593], ["N", 0.6067, 0.2648, 0.9617], ["N", 0.2351, 0.7992, 0.9196], ["O", 0.1574, 0.8607, 0.965], ["O", 0.7533, 0.7708, 0.7625], ["O", 0.7364, 0.5489, 0.864], ["Ta", 0.9853, 0.3841, 0.8133], ["O", 0.3542, 0.6235, 0.9031], ["O", 0.9777, 0.2733, 0.776], ["Ta", 0.8373, 0.0206, 0.6776], ["Ta", 0.5774, 0.04, 0.7921], ["Ta", 0.4285, 0.4649, 0.7325], ["O", 0.2358, 0.6788, 0.8607], ["O", 0.5458, 0.7452, 0.8626], ["N", 0.8593, 0.9431, 0.8524], ["O", 0.8414, 0.6832, 0.6533], ["N", 0.0009, 0.0306, 0.6547], ["O", 0.9974, 0.0042, 0.9632], ["Ta", 0.2995, 0.6033, 0.7801], ["Ta", 0.2466, 0.4495, 0.9287], ["Ta", 0.9971, 0.7519, 0.6814], ["O", 0.3745, 0.8494, 0.7085], ["O", 0.3547, 0.6772, 0.6511], ["N", 0.2756, 0.2112, 0.8191], ["Ta", 0.0727, 0.2661, 0.744], ["O", 0.4382, 0.0402, 0.8181], ["La", 0.1333, 0.1792, 0.8647], ["N", 0.9187, 0.4501, 0.8497], ["N", 0.884, 0.0536, 0.9127], ["O", 0.8127, 0.6831, 0.7053], ["O", 0.4821, 0.636, 0.7571], ["O", 0.4865, 0.0021, 0.6527], ["N", 0.6993, 0.9467, 0.7966], ["Ta", 0.0271, 0.6841, 0.9371], ["O", 0.6934, 0.0604, 0.6987], ["O", 0.0099, 0.4941, 0.6541], ["O", 0.0054, 0.0522, 0.7499], ["Ta", 0.4023, 0.3787, 0.7992], ["N", 0.5709, 0.1273, 0.7583], ["N", 0.5702, 0.4462, 0.7069], ["O", 0.2957, 0.4246, 0.8632], ["O", 0.0572, 0.9109, 0.705], ["O", 0.4887, 0.6258, 0.7027], ["O", 0.3323, 0.3442, 0.9191], ["O", 0.8792, 0.7083, 0.9553], ["Ta", 0.6509, 0.6553, 0.6814], ["N", 0.4897, 0.37, 0.7612], ["N", 0.9561, 0.5893, 0.9009], ["N", 0.7925, 0.4117, 0.7335], ["O", 0.9359, 0.4958, 0.7865], ["Ta", 0.4897, 0.3264, 0.9375], ["Ta", 0.909, 0.8638, 0.7367], ["O", 0.5141, 0.4665, 0.9627], ["O", 0.3267, 0.2011, 0.6558], ["O", 0.081, 0.9295, 0.9164], ["Ta", 0.9335, 0.2311, 0.9286], ["Ta", 0.3554, 0.5976, 0.8501], ["O", 0.7403, 0.1934, 0.8089], ["O", 0.6907, 0.8249, 0.6559], ["O", 0.1675, 0.3399, 0.6525], ["O", 0.0847, 0.3703, 0.9031], ["Ta", 0.5073, 0.0132, 0.6924], ["N", 0.3234, 0.6216, 0.9577], ["N", 0.2592, 0.4034, 0.7625], ["O", 0.7859, 0.8838, 0.7087], ["O", 0.5749, 0.9168, 0.9137], ["O", 0.7233, 0.7103, 0.819], ["O", 0.3173, 0.1478, 0.9594], ["O", 0.6367, 0.4128, 0.9115], ["O", 0.7903, 0.1564, 0.9606], ["Ta", 0.257, 0.9836, 0.9322], ["O", 0.1389, 0.8157, 0.6535], ["O", 0.1789, 0.6277, 0.7551], ["N", 0.5455, 0.5087, 0.653], ["N", 0.1818, 0.5257, 0.8149], ["O", 0.7148, 0.8357, 0.9586], ["Ta", 0.8139, 0.0713, 0.8297], ["O", 0.7831, 0.7781, 0.8971], ["Ta", 0.5963, 0.2958, 0.7384], ["Ta", 0.0479, 0.6308, 0.8637], ["Ta", 0.3902, 0.7758, 0.9303], ["O", 0.0327, 0.6308, 0.7041], ["O", 0.3037, 0.1127, 0.8707], ["Ta", 0.4213, 0.1792, 0.8385], ["O", 0.4407, 0.7974, 0.7895], ["O", 0.668, 0.3321, 0.6534], ["O", 0.0089, 0.5418, 0.9604], ["O", 0.0007, 0.7657, 0.8487], ["O", 0.5415, 0.3655, 0.8204], ["O", 0.8183, 0.1484, 0.6508], ["N", 0.1024, 0.3175, 0.9566], ["La", 0.8659, 0.338, 0.6863], ["Ta", 0.146, 0.1949, 0.6753], ["N", 0.9899, 0.1689, 0.7005], ["Ta", 0.6049, 0.1218, 0.9389], ["Ta", 0.8205, 0.7458, 0.8542], ["N", 0.6917, 0.051, 0.8607], ["O", 0.2689, 0.3154, 0.7096]]}, "structure_after_r2scan": {"lattice_angstrom": [[9.567, 5.524, 0.0], [-9.567, 5.524, 0.0], [0.0, 0.0, 45.765]], "sites_fractional": [["Ga", 0.0056, 0.5037, 0.6145], ["Ga", 0.1666, 0.8332, 0.6132], ["Ga", 0.0006, 0.0036, 0.6138], ["Ga", 0.1691, 0.3395, 0.6113], ["Ga", 0.3378, 0.671, 0.6124], ["Ga", 0.3322, 0.1702, 0.6129], ["Ga", 0.5053, 0.5056, 0.613], ["Ga", 0.6687, 0.8337, 0.6141], ["Ga", 0.5013, 0.0026, 0.6131], ["Ga", 0.672, 0.3371, 0.6118], ["Ga", 0.8358, 0.6706, 0.6125], ["Ga", 0.8343, 0.1675, 0.6108], ["N", 0.1694, 0.6696, 0.5988], ["N", 0.3328, 0.003, 0.6001], ["N", 0.1678, 0.1701, 0.5989], ["N", 0.338, 0.5028, 0.5986], ["N", 0.5065, 0.8396, 0.5992], ["N", 0.5015, 0.334, 0.5993], ["N", 0.6703, 0.6711, 0.5984], ["N", 0.8334, 0.9993, 0.5987], ["N", 0.667, 0.1689, 0.5985], ["N", 0.838, 0.5042, 0.5994], ["N", 0.0025, 0.8384, 0.5991], ["N", 0.0013, 0.336, 0.5985], ["Ga", 0.1667, 0.6668, 0.5566], ["Ga", 0.333, 0.0002, 0.5568], ["Ga", 0.1665, 0.1667, 0.5563], ["Ga", 0.3343, 0.5006, 0.5562], ["Ga", 0.5016, 0.8344, 0.5566], ["Ga", 0.5, 0.3334, 0.5565], ["Ga", 0.6673, 0.6677, 0.5563], ["Ga", 0.8331, 0.999, 0.5564], ["Ga", 0.6663, 0.1666, 0.5561], ["Ga", 0.8346, 0.501, 0.5566], ["Ga", 0.0004, 0.8343, 0.5566], ["Ga", 0.0002, 0.3342, 0.5562], ["N", 0.0, 0.5, 0.5423], ["N", 0.1667, 0.8333, 0.5423], ["N", 0.0, 0.0, 0.5423], ["N", 0.1667, 0.3333, 0.5423], ["N", 0.3333, 0.6667, 0.5423], ["N", 0.3333, 0.1667, 0.5423], ["N", 0.5, 0.5, 0.5423], ["N", 0.6667, 0.8333, 0.5423], ["N", 0.5, 0.0, 0.5423], ["N", 0.6667, 0.3333, 0.5423], ["N", 0.8333, 0.6667, 0.5423], ["N", 0.8333, 0.1667, 0.5423], ["Ga", 0.0, 0.5, 0.4996], ["Ga", 0.1667, 0.8333, 0.4996], ["Ga", 0.0, 0.0, 0.4996], ["Ga", 0.1667, 0.3333, 0.4996], ["Ga", 0.3333, 0.6667, 0.4996], ["Ga", 0.3333, 0.1667, 0.4996], ["Ga", 0.5, 0.5, 0.4996], ["Ga", 0.6667, 0.8333, 0.4996], ["Ga", 0.5, 0.0, 0.4996], ["Ga", 0.6667, 0.3333, 0.4996], ["Ga", 0.8333, 0.6667, 0.4996], ["Ga", 0.8333, 0.1667, 0.4996], ["N", 0.1667, 0.6667, 0.4856], ["N", 0.3333, 1.0, 0.4856], ["N", 0.1667, 0.1667, 0.4856], ["N", 0.3333, 0.5, 0.4856], ["N", 0.5, 0.8333, 0.4856], ["N", 0.5, 0.3333, 0.4856], ["N", 0.6667, 0.6667, 0.4856], ["N", 0.8333, 1.0, 0.4856], ["N", 0.6667, 0.1667, 0.4856], ["N", 0.8333, 0.5, 0.4856], ["N", 0.0, 0.8333, 0.4856], ["N", 1.0, 0.3333, 0.4856], ["Ga", 0.1667, 0.6667, 0.4428], ["Ga", 0.3333, 1.0, 0.4428], ["Ga", 0.1667, 0.1667, 0.4428], ["Ga", 0.3333, 0.5, 0.4428], ["Ga", 0.5, 0.8333, 0.4428], ["Ga", 0.5, 0.3333, 0.4428], ["Ga", 0.6667, 0.6667, 0.4428], ["Ga", 0.8333, 1.0, 0.4428], ["Ga", 0.6667, 0.1667, 0.4428], ["Ga", 0.8333, 0.5, 0.4428], ["Ga", 0.0, 0.8333, 0.4428], ["Ga", 1.0, 0.3333, 0.4428], ["N", 0.0, 0.5, 0.4288], ["N", 0.1667, 0.8333, 0.4288], ["N", 0.0, 0.0, 0.4288], ["N", 0.1667, 0.3333, 0.4288], ["N", 0.3333, 0.6667, 0.4288], ["N", 0.3333, 0.1667, 0.4288], ["N", 0.5, 0.5, 0.4288], ["N", 0.6667, 0.8333, 0.4288], ["N", 0.5, 0.0, 0.4288], ["N", 0.6667, 0.3333, 0.4288], ["N", 0.8333, 0.6667, 0.4288], ["N", 0.8333, 0.1667, 0.4288], ["Ga", 0.0, 0.5, 0.3861], ["Ga", 0.1667, 0.8333, 0.3861], ["Ga", 0.0, 0.0, 0.3861], ["Ga", 0.1667, 0.3333, 0.3861], ["Ga", 0.3333, 0.6667, 0.3861], ["Ga", 0.3333, 0.1667, 0.3861], ["Ga", 0.5, 0.5, 0.3861], ["Ga", 0.6667, 0.8333, 0.3861], ["Ga", 0.5, 0.0, 0.3861], ["Ga", 0.6667, 0.3333, 0.3861], ["Ga", 0.8333, 0.6667, 0.3861], ["Ga", 0.8333, 0.1667, 0.3861], ["N", 0.1667, 0.6667, 0.3721], ["N", 0.3333, 1.0, 0.3721], ["N", 0.1667, 0.1667, 0.3721], ["N", 0.3333, 0.5, 0.3721], ["N", 0.5, 0.8333, 0.3721], ["N", 0.5, 0.3333, 0.3721], ["N", 0.6667, 0.6667, 0.3721], ["N", 0.8333, 1.0, 0.3721], ["N", 0.6667, 0.1667, 0.3721], ["N", 0.8333, 0.5, 0.3721], ["N", 0.0, 0.8333, 0.3721], ["N", 1.0, 0.3333, 0.3721], ["H", 0.3333, 1.0, 0.3498], ["H", 0.1667, 0.1667, 0.3498], ["H", 0.3333, 0.5, 0.3498], ["H", 0.5, 0.8333, 0.3498], ["H", 0.6667, 0.6667, 0.3498], ["H", 0.6667, 0.1667, 0.3498], ["H", 0.8333, 0.5, 0.3498], ["H", 0.0, 0.8333, 0.3498], ["H", 1.0, 0.3333, 0.3498], ["Ga", 1.0, 0.5017, 0.0001], ["Ga", 0.1672, 0.8343, 0.005], ["Ga", 0.0007, 0.0006, 0.0025], ["Ga", 0.156, 0.3276, 0.9972], ["Ga", 0.3324, 0.6577, 0.9984], ["Ga", 0.3303, 0.1637, 0.001], ["Ga", 0.4991, 0.4955, 0.0016], ["Ga", 0.6712, 0.8327, 0.9982], ["Ga", 0.4922, 0.9906, 0.0001], ["Ga", 0.6595, 0.3244, 0.0005], ["Ga", 0.8361, 0.6692, 0.9976], ["Ga", 0.8265, 0.1635, 0.0012], ["N", 0.169, 0.665, 0.0143], ["N", 0.3339, 0.001, 0.0158], ["N", 0.1664, 0.169, 0.0142], ["N", 0.3281, 0.4905, 0.0134], ["N", 0.5008, 0.8259, 0.0129], ["N", 0.4969, 0.3287, 0.0153], ["N", 0.6688, 0.6655, 0.0127], ["N", 0.8315, 0.9997, 0.0143], ["N", 0.66, 0.1587, 0.0151], ["N", 0.8292, 0.4986, 0.0121], ["N", 0.9961, 0.8305, 0.0154], ["N", 0.9938, 0.3326, 0.0137], ["Ga", 0.1676, 0.6657, 0.0569], ["Ga", 0.3348, 0.0014, 0.0577], ["Ga", 0.1674, 0.1683, 0.0567], ["Ga", 0.332, 0.4983, 0.0561], ["Ga", 0.5004, 0.8321, 0.0559], ["Ga", 0.4995, 0.3325, 0.0572], ["Ga", 0.6677, 0.6671, 0.0561], ["Ga", 0.8323, 0.9998, 0.0568], ["Ga", 0.6656, 0.1655, 0.057], ["Ga", 0.8326, 0.5003, 0.0559], ["Ga", 0.9983, 0.8325, 0.0575], ["Ga", 0.9996, 0.3332, 0.0565], ["N", 0.0, 0.5, 0.0707], ["N", 0.1667, 0.8333, 0.0707], ["N", 0.0, 0.0, 0.0707], ["N", 0.1667, 0.3333, 0.0707], ["N", 0.3333, 0.6667, 0.0707], ["N", 0.3333, 0.1667, 0.0707], ["N", 0.5, 0.5, 0.0707], ["N", 0.6667, 0.8333, 0.0707], ["N", 0.5, 0.0, 0.0707], ["N", 0.6667, 0.3333, 0.0707], ["N", 0.8333, 0.6667, 0.0707], ["N", 0.8333, 0.1667, 0.0707], ["Ga", 0.0, 0.5, 0.1135], ["Ga", 0.1667, 0.8333, 0.1135], ["Ga", 0.0, 0.0, 0.1135], ["Ga", 0.1667, 0.3333, 0.1135], ["Ga", 0.3333, 0.6667, 0.1135], ["Ga", 0.3333, 0.1667, 0.1135], ["Ga", 0.5, 0.5, 0.1135], ["Ga", 0.6667, 0.8333, 0.1135], ["Ga", 0.5, 0.0, 0.1135], ["Ga", 0.6667, 0.3333, 0.1135], ["Ga", 0.8333, 0.6667, 0.1135], ["Ga", 0.8333, 0.1667, 0.1135], ["N", 0.1667, 0.6667, 0.1275], ["N", 0.3333, 1.0, 0.1275], ["N", 0.1667, 0.1667, 0.1275], ["N", 0.3333, 0.5, 0.1275], ["N", 0.5, 0.8333, 0.1275], ["N", 0.5, 0.3333, 0.1275], ["N", 0.6667, 0.6667, 0.1275], ["N", 0.8333, 1.0, 0.1275], ["N", 0.6667, 0.1667, 0.1275], ["N", 0.8333, 0.5, 0.1275], ["N", 0.0, 0.8333, 0.1275], ["N", 1.0, 0.3333, 0.1275], ["Ga", 0.1667, 0.6667, 0.1703], ["Ga", 0.3333, 1.0, 0.1703], ["Ga", 0.1667, 0.1667, 0.1703], ["Ga", 0.3333, 0.5, 0.1703], ["Ga", 0.5, 0.8333, 0.1703], ["Ga", 0.5, 0.3333, 0.1703], ["Ga", 0.6667, 0.6667, 0.1703], ["Ga", 0.8333, 1.0, 0.1703], ["Ga", 0.6667, 0.1667, 0.1703], ["Ga", 0.8333, 0.5, 0.1703], ["Ga", 0.0, 0.8333, 0.1703], ["Ga", 1.0, 0.3333, 0.1703], ["N", 0.0, 0.5, 0.1842], ["N", 0.1667, 0.8333, 0.1842], ["N", 0.0, 0.0, 0.1842], ["N", 0.1667, 0.3333, 0.1842], ["N", 0.3333, 0.6667, 0.1842], ["N", 0.3333, 0.1667, 0.1842], ["N", 0.5, 0.5, 0.1842], ["N", 0.6667, 0.8333, 0.1842], ["N", 0.5, 0.0, 0.1842], ["N", 0.6667, 0.3333, 0.1842], ["N", 0.8333, 0.6667, 0.1842], ["N", 0.8333, 0.1667, 0.1842], ["Ga", 0.0, 0.5, 0.227], ["Ga", 0.1667, 0.8333, 0.227], ["Ga", 0.0, 0.0, 0.227], ["Ga", 0.1667, 0.3333, 0.227], ["Ga", 0.3333, 0.6667, 0.227], ["Ga", 0.3333, 0.1667, 0.227], ["Ga", 0.5, 0.5, 0.227], ["Ga", 0.6667, 0.8333, 0.227], ["Ga", 0.5, 0.0, 0.227], ["Ga", 0.6667, 0.3333, 0.227], ["Ga", 0.8333, 0.6667, 0.227], ["Ga", 0.8333, 0.1667, 0.227], ["N", 0.1667, 0.6667, 0.241], ["N", 0.3333, 1.0, 0.241], ["N", 0.1667, 0.1667, 0.241], ["N", 0.3333, 0.5, 0.241], ["N", 0.5, 0.8333, 0.241], ["N", 0.5, 0.3333, 0.241], ["N", 0.6667, 0.6667, 0.241], ["N", 0.8333, 1.0, 0.241], ["N", 0.6667, 0.1667, 0.241], ["N", 0.8333, 0.5, 0.241], ["N", 0.0, 0.8333, 0.241], ["N", 1.0, 0.3333, 0.241], ["H", 0.3333, 1.0, 0.2633], ["H", 0.1667, 0.1667, 0.2633], ["H", 0.3333, 0.5, 0.2633], ["H", 0.5, 0.8333, 0.2633], ["H", 0.6667, 0.6667, 0.2633], ["H", 0.6667, 0.1667, 0.2633], ["H", 0.8333, 0.5, 0.2633], ["H", 0.0, 0.8333, 0.2633], ["H", 1.0, 0.3333, 0.2633], ["O", 0.4584, 0.1291, 0.9164], ["N", 0.0012, 0.2469, 0.8333], ["Ta", 0.879, 0.8916, 0.9353], ["La", 0.2484, 0.6266, 0.6903], ["N", 0.4478, 0.5895, 0.8118], ["N", 0.5066, 0.1915, 0.7025], ["Ta", 0.6265, 0.7582, 0.7899], ["O", 0.7953, 0.2724, 0.9107], ["Ta", 0.7622, 0.4096, 0.8789], ["Ta", 0.5176, 0.3338, 0.6723], ["Ta", 0.7066, 0.9245, 0.8817], ["O", 0.6139, 0.2666, 0.861], ["Ta", 0.975, 0.5703, 0.7479], ["O", 0.0498, 0.4115, 0.7239], ["O", 0.9749, 0.7389, 0.7528], ["N", 0.4674, 0.9619, 0.9589], ["N", 0.6164, 0.2713, 0.961], ["N", 0.2449, 0.8022, 0.9192], ["O", 0.1657, 0.8593, 0.9655], ["O", 0.7608, 0.7767, 0.7624], ["O", 0.7456, 0.5588, 0.8639], ["Ta", 0.9986, 0.4006, 0.8129], ["O", 0.3634, 0.6275, 0.9032], ["O", 0.9873, 0.2841, 0.7755], ["Ta", 0.8372, 0.023, 0.6776], ["Ta", 0.5754, 0.0421, 0.7907], ["Ta", 0.4321, 0.4745, 0.7326], ["O", 0.249, 0.6935, 0.8616], ["O", 0.5564, 0.7559, 0.8629], ["N", 0.8663, 0.954, 0.8516], ["O", 0.8421, 0.6862, 0.6529], ["N", 0.0028, 0.0342, 0.655], ["O", 0.004, 0.0102, 0.963], ["Ta", 0.3088, 0.6204, 0.7794], ["Ta", 0.2556, 0.4534, 0.9283], ["Ta", 0.997, 0.7545, 0.6811], ["O", 0.3728, 0.8551, 0.7081], ["O", 0.3565, 0.6794, 0.6509], ["N", 0.2826, 0.2187, 0.8169], ["Ta", 0.0808, 0.2755, 0.7435], ["O", 0.4434, 0.0525, 0.8169], ["La", 0.1403, 0.1875, 0.8631], ["N", 0.9291, 0.4608, 0.8492], ["N", 0.8907, 0.0582, 0.9128], ["O", 0.8156, 0.6893, 0.7052], ["O", 0.4884, 0.6492, 0.7568], ["O", 0.4874, 0.0104, 0.653], ["N", 0.7039, 0.9525, 0.7967], ["Ta", 0.0355, 0.6899, 0.9368], ["O", 0.6926, 0.0613, 0.6984], ["O", 0.0112, 0.4981, 0.654], ["O", 0.0146, 0.0613, 0.7493], ["Ta", 0.4058, 0.3925, 0.7988], ["N", 0.572, 0.1329, 0.757], ["N", 0.5706, 0.4521, 0.7067], ["O", 0.3064, 0.4358, 0.8617], ["O", 0.0605, 0.915, 0.7046], ["O", 0.4899, 0.6315, 0.7025], ["O", 0.3385, 0.346, 0.9185], ["O", 0.8856, 0.7124, 0.9554], ["Ta", 0.6517, 0.6573, 0.6816], ["N", 0.4973, 0.3838, 0.7617], ["N", 0.968, 0.5995, 0.9001], ["N", 0.7956, 0.4187, 0.733], ["O", 0.939, 0.5003, 0.7861], ["Ta", 0.4973, 0.3314, 0.9368], ["Ta", 0.9169, 0.8721, 0.7366], ["O", 0.5184, 0.4701, 0.9623], ["O", 0.3297, 0.2062, 0.6554], ["O", 0.0878, 0.924, 0.9183], ["Ta", 0.9405, 0.2369, 0.9282], ["Ta", 0.3659, 0.6109, 0.8501], ["O", 0.7403, 0.1949, 0.8079], ["O", 0.6929, 0.8288, 0.6558], ["O", 0.1706, 0.3429, 0.6523], ["O", 0.0948, 0.3736, 0.9029], ["Ta", 0.5082, 0.0197, 0.6929], ["N", 0.3348, 0.6281, 0.9576], ["N", 0.2676, 0.4179, 0.7629], ["O", 0.7919, 0.8921, 0.7093], ["O", 0.5848, 0.9279, 0.9141], ["O", 0.7322, 0.718, 0.8187], ["O", 0.3255, 0.1519, 0.9598], ["O", 0.6443, 0.4186, 0.9113], ["O", 0.7953, 0.1584, 0.9602], ["Ta", 0.2692, 0.9851, 0.9334], ["O", 0.1393, 0.8175, 0.6532], ["O", 0.1838, 0.6361, 0.7544], ["N", 0.5475, 0.512, 0.653], ["N", 0.1914, 0.5455, 0.8149], ["O", 0.7198, 0.838, 0.9583], ["Ta", 0.8188, 0.0849, 0.8289], ["O", 0.7966, 0.7888, 0.8968], ["Ta", 0.5996, 0.3044, 0.7385], ["Ta", 0.0595, 0.6432, 0.8629], ["Ta", 0.4011, 0.7806, 0.9298], ["O", 0.0331, 0.6339, 0.7039], ["O", 0.319, 0.1366, 0.87], ["Ta", 0.4317, 0.1954, 0.8372], ["O", 0.4445, 0.8164, 0.7875], ["O", 0.6708, 0.3359, 0.6531], ["O", 0.0125, 0.5443, 0.96], ["O", 0.0087, 0.7751, 0.8475], ["O", 0.5461, 0.3849, 0.8209], ["O", 0.8171, 0.1498, 0.6505], ["N", 0.1102, 0.3246, 0.9565], ["La", 0.8682, 0.34, 0.6866], ["Ta", 0.1463, 0.1992, 0.6759], ["N", 0.9902, 0.1763, 0.7], ["Ta", 0.613, 0.1269, 0.9381], ["Ta", 0.8296, 0.7565, 0.8539], ["N", 0.7011, 0.0627, 0.861], ["O", 0.2679, 0.3192, 0.711]]}, "definitions": "The barrier for holes is the channel's valence edge less the insulator's, and that for electrons is the insulator's conduction edge less the channel's. By our own rule, the glass's valence edge passes over one filled level for every 20 anions, which in oxides usually puts it 0.2 to 0.7 eV under the highest, and with nitrogen can put it further. Its conduction edge passes over up to as many empty levels that are spread over fewer than ten atoms.", "run_times": ["r²SCAN and HSE06 on the channel's crystal (4 atoms): 11 s on 16 vCPUs (Intel Xeon).", "melt, quench and vibrations of the glass with PET-MAD, 6 runs (99 atoms): 2,237 to 3,232 s each on 4 vCPUs (AMD EPYC).", "r²SCAN relaxation of the glass in the DFT code, 6 runs (99 atoms): 227 to 2,453 s each on 16 vCPUs (AMD EPYC, Intel Xeon).", "levels of the glass in the DFT code, once with HSE06 and twice with dielectric-dependent PBE0, 6 runs (99 atoms): 303 to 425 s each on 16 vCPUs (Intel Xeon).", "melt and quench of the insulator on the channel with PET-MAD, 10 runs (281 atoms): 1,267 to 1,944 s each on 16 vCPUs (AMD EPYC).", "r²SCAN relaxation of the stack in the DFT code, 10 runs (371 atoms): 346 to 812 s each on 16 vCPUs (AMD EPYC, Intel Xeon)."]}